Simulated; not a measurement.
{"formula": "Sc2HfZr4", "space_group": "R3m", "property": "orbital make-up of the electronic states", "method": {"name": "r²SCAN, with Löwdin's projections of the states", "program": "our DFT code", "known_error": "In our tests on 61 crystals, our DFT code and VASP agreed within 0.05 eV on a centre and 1 point on a share nine times in ten, but another choice of orbitals often changes a share by 10 to 60% of itself, and typically moves a centre by 0.1 eV, or by 0.3 for an early metal's d and 0.7 for a metal's p."}, "notes": ["Our DFT code projects the states on free atoms' orbitals, made orthogonal by Löwdin's method, and our own script averages over energy, so counts and shares are approximate.", "A shell's centre is the mean energy of the middle 80% of its filled states, over all its element's atoms, and its marks are the means around their 10% and 90% points. Its count includes its share of the bonds, so a formally empty shell has one too.", "Energies are from the Fermi level, and states are counted down to −17 eV. A shell may have gaps between its marks, so its centre is a mean and needn't be a level. Weight in a distant band can pull a mark far out, and the centre too.", "Densities of states are of both spins, and are converged to about 5%, except beside narrow peaks and in dips. Those at the Fermi level are averaged over about 0.1 eV, so beside a steep edge they take in its tail.", "The rest of the states lies in shells that aren't named, such as most elements' outer s, or in no orbital, as between the atoms. Most metals' empty p shells aren't projected on, so their neighbours' counts and shares take in part of that weight.", "The d shell of Sc is wide enough to take in part of the neighbours' states, so its weight in the filled states and at the Fermi level can be too high.", "These states are calculated without spin–orbit coupling, which would split Hf 5d."], "caution": "The crystal's structure or ground state is in some doubt; see the notes after the results.", "structure": {"cell": {"a": 3.251, "c": 54.227}, "sites": [["Sc", "3a", 0, 0, 0], ["Sc", "3a", 0, 0, 0.0957], ["Hf", "3a", 0, 0, 0.1913], ["Zr", "3a", 0, 0, 0.2851], ["Zr", "3a", 0, 0, 0.3806], ["Zr", "3a", 0, 0, 0.8119], ["Zr", "3a", 0, 0, 0.9046]], "relaxed_in": "r²SCAN", "starting_structure": "a calculated one from the Alexandria database"}, "values": {"filled_shells": {"Sc 3d": {"electrons_per_atom": 1.8, "centre_eV": -0.95, "lower_mark_eV": -2.2, "upper_mark_eV": -0.1}, "Hf 5d": {"electrons_per_atom": 3.0, "centre_eV": -1.62, "lower_mark_eV": -3.1, "upper_mark_eV": -0.5}, "Zr 4d": {"electrons_per_atom": 3.1, "centre_eV": -1.33, "lower_mark_eV": -2.6, "upper_mark_eV": -0.3}}, "states_at_the_fermi_level_per_eV_per_atom": 0.97, "mean_states_per_eV_per_atom_in_ranges_from_the_fermi_level": {"−1.5 to 0 eV": 1.21, "−0.3 to 0 eV": 1.21, "0 to 0.3 eV": 0.95, "0 to 1.5 eV": 1.41}, "shares_at_the_fermi_level_percent": {"Zr 4d": 52, "Sc 3d": 29, "Hf 5d": 7, "the rest": 12}, "states_at_the_fermi_level_per_eV_per_atom_of_its_element": {"Sc 3d": 0.99, "Hf 5d": 0.48, "Zr 4d": 0.89}}, "ground_state": {"method": "r²SCAN", "program": "our DFT code", "energy_above_hull_meV_per_atom": 56, "magnetic_order": "ferromagnetic", "kind_of_order_is_decided_in_this_method": false}, "notes_on_the_results": {"notes": ["Within 1.5 eV of the Fermi level the density of states, per eV and atom and averaged over about 0.1 eV, is highest (1.73) at +1.25 eV. Within 1.5 eV of the Fermi level it is lowest (0.92) at +0.10 eV.", "The remaining notes are on the crystal's structure and ground state.", "The magnetic order is undecided, since the lowest states are too close to rank with confidence. DFT often gives a metal weak moments that the real one lacks, so this one's may not be real."]}, "run_times": {"this_property": ["Our DFT code, r²SCAN single point with density of states (7 atoms, 13×13×13 k-mesh, 23×23×23 k-mesh for the density of states, spin-polarised): 4.2 min on 16 vCPUs (AMD EPYC)."]}}